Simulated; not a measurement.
{"formula": "CaIn4SnSe8", "space_group": "R3m", "property": "plasma frequency and Fermi velocity", "method": {"name": "r²SCAN+rVV10", "program": "The DFT code and BoltzTraP2 26.3.1", "known_error": "In our tests on 28 metals, its plasma frequencies missed the measured ones by 13% in the median and were mostly too high, most of all in the magnets Fe and FeSn, at 1.7 and 2.6 times the measured."}, "notes": ["BoltzTraP2 interpolated the bands from 65 irreducible k-points. The sums over the Fermi surface are at 300 K, without spin–orbit coupling. The plasma frequency is Drude's, unscreened. All electrons are taken to have one mean free path λ, which isn't calculated. Correlations that make electrons heavier are left out."], "structure": {"cell": {"a": 8.215, "c": 20.301}, "sites": [["Ca", "3a", 0, 0, 0], ["In", "3a", 0, 0, 0.2445], ["In", "9b", 0.1693, 0.8307, 0.4588], ["Sn", "3a", 0, 0, 0.6322], ["Se", "3a", 0, 0, 0.3828], ["Se", "3a", 0, 0, 0.8639], ["Se", "9b", 0.1554, 0.8446, 0.7192], ["Se", "9b", 0.1758, 0.8242, 0.2031]], "relaxed_in": "r²SCAN+rVV10", "starting_structure": "a calculated one from the Alexandria database"}, "values": {"plasma_frequency_eV": 1.8, "rms_fermi_velocity_1e5_m_per_s": 3.38, "resistivity_times_mean_free_path_1e-16_ohm_m2": 65.3, "lowest_plasma_frequency_eV": 1.67, "highest_plasma_frequency_eV": 2.04, "resistivity_times_mean_free_path_along_best_axis_1e-16_ohm_m2": 53.1, "resistivity_times_mean_free_path_along_worst_axis_1e-16_ohm_m2": 73.7}, "ground_state": {"method": "r²SCAN+rVV10", "program": "dft", "energy_above_hull_meV_per_atom": 104, "magnetic_order": "none"}, "notes_on_the_results": {"notes": ["The plasma frequency is 1.67 eV in the ab plane and 2.04 along c, with a root mean square of 1.80. On their own k-mesh, these sums have 0.31 states per eV and atom at the Fermi level.", "The resistivity times λ is 73.7 × 10⁻¹⁶ Ω m² in the ab plane and 53.1 along c, with a harmonic mean of 65.3."]}, "run_times": {"this_property": ["r²SCAN+rVV10 single point with band energies, 3 runs (14 atoms, 5×5×5 k-mesh): from 18 s (bands at 32 k-points) to 39 s (bands at 320 k-points) on 16 vCPUs (AMD EPYC), summing to 77 s.", "BoltzTraP2, band interpolation and Boltzmann transport, 2 runs (14 atoms, 4 bands): 2 s (65 irreducible k-points) and 3 s (32 irreducible k-points) on 4 vCPUs (AMD EPYC).", "Together these used 21 vCPU-minutes."]}}